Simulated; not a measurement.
{"series": "A free film of Hf0.5Zr0.5O2 with faces that come from the fluorite cube's {111}, 5 layers of cations thick, at its crystal's own lattice, with 1 × (NH3 taken up) on each face of the cell", "what_changes": "the phase and its face", "about": "These values are gathered from the members' own records, and the series may have further members that aren't given here. A pair of members is compared in the methods that have both. The methods disagree on it if two put it in opposite orders, each by more than any stated margin, and it's otherwise too close to tell if one is within that margin. Signs are counted likewise. A percentage is null where the mean size is within the margin. Agreement between methods doesn't show that they're right.", "quantities": [{"quantity": "the mean surface energy of its two faces, against free NH3 at 0 K, in J/m²", "methods_and_checks": ["Single points, in VASP unless another code is named, on r²SCAN+rVV10 structures that the learned potential PET-MAD searched, at 0 K with static nuclei. One-shot HSE06 is HSE06's energy and levels on r²SCAN+rVV10's orbitals, without self-consistency. r²SCAN+rVV10's adsorption energies of water, with no vibrations, against 10 heats measured on oxides' powders: 39% off on average (our mark is 25%), and 10 are too large in size; the changes between them are 59% off (mark 50%), and 26 of 33 go the right way. This missed our marks. r²SCAN+rVV10's adsorption energies of water and ammonia, with no vibrations, against 6 from thermal desorption off single faces of TiO2 and MgO: 24% off on average (our mark is 25%), and 5 are too large in size; the changes between them are 40% off (mark 50%), and 6 of 6 go the right way. This met our marks. r²SCAN+rVV10's surface energies with water, against 7 measured on powders: 62% off on average (our mark is 25%), and 0 are too large in size; the changes between them are 92% off (mark 50%), and 13 of 17 go the right way. This missed our marks. A search with twice the effort, from another seed, found a lower form, by over 0.02 J/m², in 3 of 34 films with an ending or moved ions that keep their phase. The largest gain was 0.09 J/m², or 8% of their mean surface energy. The records give the forms so found, but a film with no such start may have missed as much."], "members": [{"member": "monoclinic (P2₁/c), (-111)", "r²SCAN+rVV10": 0.943, "r²SCAN": 0.771, "PBEsol": 0.703, "LDA": 0.803, "one-shot HSE06": 0.718}, {"member": "monoclinic (P2₁/c), (111)", "r²SCAN+rVV10": 1.117, "r²SCAN": 0.937, "PBEsol": 0.861, "LDA": 0.98, "one-shot HSE06": 0.871}, {"member": "polar orthorhombic (Pca2₁), (111)", "note": "Its faces have over 11 μC/cm² of uncancelled charge."}, {"member": "tetragonal (P4₂/nmc), (101)", "note": "A film that we count as having left this phase is 0.06 J/m² lower in r²SCAN+rVV10. The bare film that its change counts from is only metastable, 0.03 J/m² over one that has left the phase, in r²SCAN+rVV10.", "r²SCAN+rVV10": 1.016, "r²SCAN": 0.828, "PBEsol": 0.756, "LDA": 0.871, "one-shot HSE06": 0.762}], "agreement": {"margin": 0.02, "all methods": {"on_each_member's_sign": {"agree": 3, "disagree": 0}, "on_each_pair's_order": {"agree": 3, "disagree": 0}}, "r²SCAN against r²SCAN+rVV10": {"on_each_member's_sign": {"agree": 3, "disagree": 0}, "on_each_pair's_order": {"agree": 3, "disagree": 0}, "mean_difference": -0.18, "mean_absolute_difference_as_percent_of_the_mean_size": 17.6, "mean_absolute_difference_in_changes_between_members_as_percent_of_their_mean_size": 9.2}, "PBEsol against r²SCAN+rVV10": {"on_each_member's_sign": {"agree": 3, "disagree": 0}, "on_each_pair's_order": {"agree": 3, "disagree": 0}, "mean_difference": -0.252, "mean_absolute_difference_as_percent_of_the_mean_size": 24.6, "mean_absolute_difference_in_changes_between_members_as_percent_of_their_mean_size": 11.5}, "LDA against r²SCAN+rVV10": {"on_each_member's_sign": {"agree": 3, "disagree": 0}, "on_each_pair's_order": {"agree": 3, "disagree": 0}, "mean_difference": -0.141, "mean_absolute_difference_as_percent_of_the_mean_size": 13.7, "mean_absolute_difference_in_changes_between_members_as_percent_of_their_mean_size": 4.6}, "one-shot HSE06 against r²SCAN+rVV10": {"on_each_member's_sign": {"agree": 3, "disagree": 0}, "on_each_pair's_order": {"agree": 3, "disagree": 0}, "mean_difference": -0.242, "mean_absolute_difference_as_percent_of_the_mean_size": 23.6, "mean_absolute_difference_in_changes_between_members_as_percent_of_their_mean_size": 16.7}}}, {"quantity": "the film's energy over the compound's usual crystal, against free NH3 at 0 K, in meV per cation", "methods_and_checks": ["Single points, in VASP unless another code is named, on r²SCAN+rVV10 structures that the learned potential PET-MAD searched, at 0 K with static nuclei. One-shot HSE06 is HSE06's energy and levels on r²SCAN+rVV10's orbitals, without self-consistency. r²SCAN+rVV10's adsorption energies of water, with no vibrations, against 10 heats measured on oxides' powders: 39% off on average (our mark is 25%), and 10 are too large in size; the changes between them are 59% off (mark 50%), and 26 of 33 go the right way. This missed our marks. r²SCAN+rVV10's adsorption energies of water and ammonia, with no vibrations, against 6 from thermal desorption off single faces of TiO2 and MgO: 24% off on average (our mark is 25%), and 5 are too large in size; the changes between them are 40% off (mark 50%), and 6 of 6 go the right way. This met our marks. r²SCAN+rVV10's surface energies with water, against 7 measured on powders: 62% off on average (our mark is 25%), and 0 are too large in size; the changes between them are 92% off (mark 50%), and 13 of 17 go the right way. This missed our marks. A search with twice the effort, from another seed, found a lower form, by over 0.02 J/m², in 3 of 34 films with an ending or moved ions that keep their phase. The largest gain was 0.09 J/m², or 8% of their mean surface energy. The records give the forms so found, but a film with no such start may have missed as much."], "members": [{"member": "monoclinic (P2₁/c), (-111)", "r²SCAN+rVV10": 258.7, "r²SCAN": 211.5, "PBEsol": 192.9, "LDA": 220.5, "one-shot HSE06": 197.1}, {"member": "monoclinic (P2₁/c), (111)", "r²SCAN+rVV10": 341.6, "r²SCAN": 286.5, "PBEsol": 263.1, "LDA": 299.7, "one-shot HSE06": 266.2}, {"member": "polar orthorhombic (Pca2₁), (111)", "note": "Its faces have over 11 μC/cm² of uncancelled charge.", "r²SCAN+rVV10": 361.6, "r²SCAN": 323.1, "PBEsol": 300.9, "LDA": 319.6, "one-shot HSE06": 313.7}, {"member": "tetragonal (P4₂/nmc), (101)", "note": "A film that we count as having left this phase is 0.06 J/m² lower in r²SCAN+rVV10. The bare film that its change counts from is only metastable, 0.03 J/m² over one that has left the phase, in r²SCAN+rVV10.", "r²SCAN+rVV10": 380.8, "r²SCAN": 347.2, "PBEsol": 319.3, "LDA": 329.7, "one-shot HSE06": 340.4}], "agreement": {"margin": 3.0, "all methods": {"on_each_member's_sign": {"agree": 4, "disagree": 0}, "on_each_pair's_order": {"agree": 6, "disagree": 0}}, "r²SCAN against r²SCAN+rVV10": {"on_each_member's_sign": {"agree": 4, "disagree": 0}, "on_each_pair's_order": {"agree": 6, "disagree": 0}, "mean_difference": -43.6, "mean_absolute_difference_as_percent_of_the_mean_size": 13.0, "mean_absolute_difference_in_changes_between_members_as_percent_of_their_mean_size": 18.9}, "PBEsol against r²SCAN+rVV10": {"on_each_member's_sign": {"agree": 4, "disagree": 0}, "on_each_pair's_order": {"agree": 6, "disagree": 0}, "mean_difference": -66.6, "mean_absolute_difference_as_percent_of_the_mean_size": 19.8, "mean_absolute_difference_in_changes_between_members_as_percent_of_their_mean_size": 14.9}, "LDA against r²SCAN+rVV10": {"on_each_member's_sign": {"agree": 4, "disagree": 0}, "on_each_pair's_order": {"agree": 6, "disagree": 0}, "mean_difference": -43.3, "mean_absolute_difference_as_percent_of_the_mean_size": 12.9, "mean_absolute_difference_in_changes_between_members_as_percent_of_their_mean_size": 10.0}, "one-shot HSE06 against r²SCAN+rVV10": {"on_each_member's_sign": {"agree": 4, "disagree": 0}, "on_each_pair's_order": {"agree": 6, "disagree": 0}, "mean_difference": -56.3, "mean_absolute_difference_as_percent_of_the_mean_size": 16.8, "mean_absolute_difference_in_changes_between_members_as_percent_of_their_mean_size": 30.7}}}, {"quantity": "the film's gap, in eV", "methods_and_checks": ["Single points, in VASP unless another code is named, on r²SCAN+rVV10 structures that the learned potential PET-MAD searched, at 0 K with static nuclei. One-shot HSE06 is HSE06's energy and levels on r²SCAN+rVV10's orbitals, without self-consistency. The crystals' ionisation energies in HSE06, one-shot or self-consistent, against 9 from photoemission on oxides and GaN: 7% off on average (our mark is 10%), and 3 are too large in size; the changes between them are 71% off (mark 50%), and 24 of 27 go the right way. This missed our marks. A search with twice the effort, from another seed, found a lower form, by over 0.02 J/m², in 3 of 34 films with an ending or moved ions that keep their phase. The largest gain was 0.09 J/m², or 8% of their mean surface energy. The records give the forms so found, but a film with no such start may have missed as much. With hydrogen on the faces, the levels depend on which of several nearly tied arrangements is lowest. In 33 of our first 94 watered films with several forms, those within 0.1 eV of each other differed by over 0.5 eV in the vacuum's step, and by up to 1.9 eV, or 30% of an ionisation energy. One-shot gaps are wider than self-consistent ones by 10% in TiO2, 32% in CeO2, and within 5% of them in our other compounds that had both."], "members": [{"member": "monoclinic (P2₁/c), (-111)", "r²SCAN+rVV10": 4.16, "one-shot HSE06": 5.36}, {"member": "monoclinic (P2₁/c), (111)", "r²SCAN+rVV10": 4.34, "one-shot HSE06": 5.54}, {"member": "polar orthorhombic (Pca2₁), (111)", "note": "Its faces have over 11 μC/cm² of uncancelled charge.", "r²SCAN+rVV10": 2.98, "one-shot HSE06": 4.18}, {"member": "tetragonal (P4₂/nmc), (101)", "note": "A film that we count as having left this phase is 0.06 J/m² lower in r²SCAN+rVV10. The bare film that its change counts from is only metastable, 0.03 J/m² over one that has left the phase, in r²SCAN+rVV10.", "r²SCAN+rVV10": 4.4, "one-shot HSE06": 5.62}], "agreement": {"margin": 0.05, "one-shot HSE06 against r²SCAN+rVV10": {"on_each_member's_sign": {"agree": 4, "disagree": 0}, "on_each_pair's_order": {"agree": 6, "disagree": 0}, "mean_difference": 1.21, "mean_absolute_difference_as_percent_of_the_mean_size": 30.4, "mean_absolute_difference_in_changes_between_members_as_percent_of_their_mean_size": 1.4}}}, {"quantity": "the crystal's ionisation energy through the film's faces, as their mean, in eV", "methods_and_checks": ["Single points, in VASP unless another code is named, on r²SCAN+rVV10 structures that the learned potential PET-MAD searched, at 0 K with static nuclei. One-shot HSE06 is HSE06's energy and levels on r²SCAN+rVV10's orbitals, without self-consistency. The crystals' ionisation energies in HSE06, one-shot or self-consistent, against 9 from photoemission on oxides and GaN: 7% off on average (our mark is 10%), and 3 are too large in size; the changes between them are 71% off (mark 50%), and 24 of 27 go the right way. This missed our marks. A search with twice the effort, from another seed, found a lower form, by over 0.02 J/m², in 3 of 34 films with an ending or moved ions that keep their phase. The largest gain was 0.09 J/m², or 8% of their mean surface energy. The records give the forms so found, but a film with no such start may have missed as much. With hydrogen on the faces, the levels depend on which of several nearly tied arrangements is lowest. In 33 of our first 94 watered films with several forms, those within 0.1 eV of each other differed by over 0.5 eV in the vacuum's step, and by up to 1.9 eV, or 30% of an ionisation energy. One-shot gaps are wider than self-consistent ones by 10% in TiO2, 32% in CeO2, and within 5% of them in our other compounds that had both."], "members": [{"member": "monoclinic (P2₁/c), (-111)", "r²SCAN+rVV10": 5.68, "one-shot HSE06": 6.41}, {"member": "monoclinic (P2₁/c), (111)", "r²SCAN+rVV10": 6.09, "one-shot HSE06": 6.82}, {"member": "polar orthorhombic (Pca2₁), (111)", "note": "Its faces have over 11 μC/cm² of uncancelled charge."}, {"member": "tetragonal (P4₂/nmc), (101)", "note": "A film that we count as having left this phase is 0.06 J/m² lower in r²SCAN+rVV10. The bare film that its change counts from is only metastable, 0.03 J/m² over one that has left the phase, in r²SCAN+rVV10.", "r²SCAN+rVV10": 6.2, "one-shot HSE06": 6.9}], "agreement": {"margin": 0.05, "one-shot HSE06 against r²SCAN+rVV10": {"on_each_member's_sign": {"agree": 3, "disagree": 0}, "on_each_pair's_order": {"agree": 3, "disagree": 0}, "mean_difference": 0.72, "mean_absolute_difference_as_percent_of_the_mean_size": 12.0, "mean_absolute_difference_in_changes_between_members_as_percent_of_their_mean_size": 5.8}}}, {"quantity": "the energy of the change from the bare film, against free NH3 at 0 K, in eV for each (NH3 taken up)", "methods_and_checks": ["Single points, in VASP unless another code is named, on r²SCAN+rVV10 structures that the learned potential PET-MAD searched, at 0 K with static nuclei. One-shot HSE06 is HSE06's energy and levels on r²SCAN+rVV10's orbitals, without self-consistency. r²SCAN+rVV10's adsorption energies of water, with no vibrations, against 10 heats measured on oxides' powders: 39% off on average (our mark is 25%), and 10 are too large in size; the changes between them are 59% off (mark 50%), and 26 of 33 go the right way. This missed our marks. r²SCAN+rVV10's adsorption energies of water and ammonia, with no vibrations, against 6 from thermal desorption off single faces of TiO2 and MgO: 24% off on average (our mark is 25%), and 5 are too large in size; the changes between them are 40% off (mark 50%), and 6 of 6 go the right way. This met our marks. r²SCAN+rVV10's surface energies with water, against 7 measured on powders: 62% off on average (our mark is 25%), and 0 are too large in size; the changes between them are 92% off (mark 50%), and 13 of 17 go the right way. This missed our marks. A search with twice the effort, from another seed, found a lower form, by over 0.02 J/m², in 3 of 34 films with an ending or moved ions that keep their phase. The largest gain was 0.09 J/m², or 8% of their mean surface energy. The records give the forms so found, but a film with no such start may have missed as much."], "members": [{"member": "monoclinic (P2₁/c), (-111)", "r²SCAN+rVV10": -1.334, "r²SCAN": -1.169, "PBEsol": -1.164, "LDA": -1.477, "one-shot HSE06": -0.999}, {"member": "monoclinic (P2₁/c), (111)", "r²SCAN+rVV10": -1.609, "r²SCAN": -1.448, "PBEsol": -1.465, "LDA": -1.829, "one-shot HSE06": -1.294}, {"member": "polar orthorhombic (Pca2₁), (111)", "note": "Its faces have over 11 μC/cm² of uncancelled charge.", "r²SCAN+rVV10": -1.48, "r²SCAN": -1.32, "PBEsol": -1.369, "LDA": -1.742, "one-shot HSE06": -1.193}, {"member": "tetragonal (P4₂/nmc), (101)", "note": "A film that we count as having left this phase is 0.06 J/m² lower in r²SCAN+rVV10. The bare film that its change counts from is only metastable, 0.03 J/m² over one that has left the phase, in r²SCAN+rVV10.", "r²SCAN+rVV10": -1.382, "r²SCAN": -1.26, "PBEsol": -1.298, "LDA": -1.613, "one-shot HSE06": -1.175}], "agreement": {"margin": 0.03, "all methods": {"on_each_member's_sign": {"agree": 4, "disagree": 0}, "on_each_pair's_order": {"agree": 5, "disagree": 0, "too_close_to_tell": 1}}, "r²SCAN against r²SCAN+rVV10": {"on_each_member's_sign": {"agree": 4, "disagree": 0}, "on_each_pair's_order": {"agree": 6, "disagree": 0}, "mean_difference": 0.152, "mean_absolute_difference_as_percent_of_the_mean_size": 10.5, "mean_absolute_difference_in_changes_between_members_as_percent_of_their_mean_size": 14.1}, "PBEsol against r²SCAN+rVV10": {"on_each_member's_sign": {"agree": 4, "disagree": 0}, "on_each_pair's_order": {"agree": 6, "disagree": 0}, "mean_difference": 0.127, "mean_absolute_difference_as_percent_of_the_mean_size": 8.8, "mean_absolute_difference_in_changes_between_members_as_percent_of_their_mean_size": 31.5}, "LDA against r²SCAN+rVV10": {"on_each_member's_sign": {"agree": 4, "disagree": 0}, "on_each_pair's_order": {"agree": 6, "disagree": 0}, "mean_difference": -0.214, "mean_absolute_difference_as_percent_of_the_mean_size": 14.7, "mean_absolute_difference_in_changes_between_members_as_percent_of_their_mean_size": 39.9}, "one-shot HSE06 against r²SCAN+rVV10": {"on_each_member's_sign": {"agree": 4, "disagree": 0}, "on_each_pair's_order": {"agree": 5, "disagree": 0, "too_close_to_tell": 1}, "mean_difference": 0.286, "mean_absolute_difference_as_percent_of_the_mean_size": 19.7, "mean_absolute_difference_in_changes_between_members_as_percent_of_their_mean_size": 44.6}}}, {"quantity": "the mean surface stress, in N/m", "methods_and_checks": ["Single points, in VASP unless another code is named, on r²SCAN+rVV10 structures that the learned potential PET-MAD searched, at 0 K with static nuclei. One-shot HSE06 is HSE06's energy and levels on r²SCAN+rVV10's orbitals, without self-consistency. It hasn't been checked against measurements. A search with twice the effort, from another seed, found a lower form, by over 0.02 J/m², in 3 of 34 films with an ending or moved ions that keep their phase. The largest gain was 0.09 J/m², or 8% of their mean surface energy. The records give the forms so found, but a film with no such start may have missed as much."], "members": [{"member": "monoclinic (P2₁/c), (-111)", "r²SCAN+rVV10": 3.22}, {"member": "monoclinic (P2₁/c), (111)", "r²SCAN+rVV10": 2.99}, {"member": "polar orthorhombic (Pca2₁), (111)", "note": "Its faces have over 11 μC/cm² of uncancelled charge."}, {"member": "tetragonal (P4₂/nmc), (101)", "note": "A film that we count as having left this phase is 0.06 J/m² lower in r²SCAN+rVV10. The bare film that its change counts from is only metastable, 0.03 J/m² over one that has left the phase, in r²SCAN+rVV10.", "r²SCAN+rVV10": 2.93}]}]}